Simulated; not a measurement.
{"formula": "Sr2Ge3O8", "space_group": "C2/m", "property": "lattice thermal conductivity", "of": {"temperature_K": 300}, "method": {"name": "the phonons' Boltzmann equation with three-phonon, four-phonon and isotope scattering, and wave-like tunnelling between branches, on forces from r²SCAN", "program": "The DFT code, phono3py 4.13 and FourPhonon 1.3, with our own scripts for the force constants", "known_error": "In our tests near 300 K, some in PBEsol, crystals that were too anharmonic for this method or had imaginary modes came out at 0.3 to 4 times the measured value."}, "notes": ["The crystal is taken as perfectly ordered, and any mixing of its elements on one kind of site, as in a solid solution, would usually lower the conductivity, and greatly if their masses differ widely.", "An element's sites are numbered in the order in which the structure lists them.", "Wavevectors q are in the reciprocal axes of the conventional cell.", "The remaining notes are on the crystal's structure and ground state.", "The gap in r²SCAN is typically 20 to 30% too narrow, by our tests."], "caution": "Some of these results are doubtful; see the notes after them.", "values": {"conductivity_W_per_m_K": null}, "structure": {"cell": {"a": 11.768, "b": 5.973, "c": 4.969, "beta": 109.83}, "sites": [["Sr", "4i", 0.2778, 0, 0.8312], ["Ge", "2a", 0, 0, 0], ["Ge", "4h", 0, 0.2639, 0.5], ["O", "4i", 0.0936, 0, 0.3969], ["O", "4i", 0.3983, 0, 0.5256], ["O", "8j", 0.0904, 0.218, 0.8828]], "relaxed_in": "r²SCAN", "starting_structure": "a calculated one from the Alexandria database"}, "ground_state": {"method": "r²SCAN", "program": "dft", "energy_above_hull_meV_per_atom": 51, "magnetic_order": "none"}, "notes_on_the_results": {"notes": ["The conductivity isn't settled, since at 300 K the calculated widths of its phonons are on average 16.6% of their frequencies, counting none as over 100%, and we trust this perturbation theory only up to 8%. The fitted force constants give no imaginary phonon.", "The solution itself came to 1.32 W/(m K), as a mean over directions. That and the figures below may be far off, and count as no values. In our tests, crystals that were too anharmonic mostly came out at 0.4 to 0.9 times their measured conductivities, but CuI at 4 times. The force constants were fitted to the forces in 108 randomly displaced supercells, with Born charges found by perturbation theory with r²SCAN.", "By direction, the solution came to 1.15 W/(m K) along a, 1.27 along b and 1.64 along c, and its principal values are 1.03, 1.27 and 1.65. The lowest lies 6° from the normal to b and c.", "The heat capacity is 2.46 MJ/(m³ K). In displacements as large as classical thermal motion's, the cubic forces are 13% of the harmonic ones. The strongest bonds set that figure, which says little of a loosely held atom. Over all the modes, most of which carry little heat, the phonons' widths are on average 16.6% of their frequencies. Four-phonon collisions make 23% of the scattering of those that carry the heat.", "Half of the heat is carried by phonons below 119 cm⁻¹, and nine tenths below 500, in a spectrum that reaches 734. Half is carried by free paths of over 1.2 nm, in modes that hold 3.1% of the heat capacity. Half is carried by phonons that are faster than 2.9 km/s, and half by those that live longer than 0.54 ps. These medians follow whichever modes still carry the heat, so more scattering can raise them.", "By frequency, in steps of 100 cm⁻¹ from zero, the shares of the heat are 44, 19, 12, 7, 8 and 6%, with 4% above 600. By branch, counted from the lowest at each wavevector, the first 6 carry 5, 27, 12, 7, 2 and 2%, and the other 33 together 46%.", "These are the 8 modes with the largest shares of the heat on this mesh of 810 wavevectors, each with its number of equivalent wavevectors, its frequency, speed and lifetime, and their joint share: branch 2 at q = (1/5, 0, −1/9), ×2, 27 cm⁻¹, 3.4 km/s, 40 ps, 8.3%; branch 2 at q = (1/5, 0, 0), ×2, 20 cm⁻¹, 3.5 km/s, 30 ps, 5.3%; branch 3 at q = (1/5, 0, 0), ×2, 40 cm⁻¹, 6.5 km/s, 7.6 ps, 4.5%; branch 2 at q = (0, 0, 1/9), ×2, 31 cm⁻¹, 4.1 km/s, 6.6 ps, 2.1%; branch 2 at q = (1/5, 0, 1/9), ×2, 44 cm⁻¹, 3.9 km/s, 8.9 ps, 1.7%; branch 3 at q = (0, 0, 1/9), ×2, 52 cm⁻¹, 6.5 km/s, 2.1 ps, 1.6%; branch 4 at q = (3/5, 0, −1/9), ×2, 100 cm⁻¹, 4.7 km/s, 4.8 ps, 1.1%; branch 3 at q = (1/5, 0, −1/9), ×2, 57 cm⁻¹, 6.8 km/s, 0.88 ps, 0.7%. The modes nearest Γ also stand for the longer waves that the mesh misses, so their shares, and those of the lowest frequencies, depend on the mesh. The four-phonon rates are sampled at random, so the lifetime and share of a mode that is scattered mostly that way can be far off.", "It would be 43% higher without four-phonon scattering, the same with one isotope of each element, and 1% lower by relaxation times, which treat every collision as resisting the flow. Tunnelling between modes gives 46% of it, or 0.61 W/(m K), which is left out of the shares of the heat above. Our own correction for the longest sound waves, which phono3py's mesh samples poorly, gives 6% of the conductivity. In grains of 100 nm, whose walls scatter every phonon, it is 1.22 W/(m K), or 92% as much. Of the heat in those grains, tunnelling aside, half is carried below 150 cm⁻¹ and nine tenths below 520, and the lowest three branches carry 36%. With the bulk crystal's tunnelling, the conductivity within such a grain is 0.95 W/(m K) along a, 1.26 along b and 1.53 along c. Tunnelling isn't calculated again for the mean values without four-phonon scattering, with one isotope of each element and in grains, but is held at 0.61 W/(m K).", "By the fitted force constants, the lowest optical mode at Γ is 65 cm⁻¹, with 56% of its kinetic energy on Ge (56% on Ge2) and 42% on O (30% on O1); and the lowest mode of the waves that double the cell, at the zone-boundary point q = (1, 0, 0), is 38 cm⁻¹, with 48% of its kinetic energy on Ge (48% on Ge2), 35% on O (26% on O1) and 17% on Sr. Under 40 cm⁻¹ the fit can be off by tens of cm⁻¹, and can hide a weak instability.", "At 300 K its phonons are strongly damped. Heat then also shifts their frequencies, which is left out, and can change the value by a third or more.", "A separate calculation of its harmonic spectrum, by frozen waves, found no imaginary mode at its own wavevectors."]}, "run_times": {"this_property": ["Drawing of randomly displaced supercells: 2 s on 4 vCPUs (Intel Xeon).", "r²SCAN single point, 60 runs: from 12 s (39 atoms, 4 k-points) to 27 s (65 atoms, 4 k-points) on 4 vCPUs (AMD EPYC), summing to 21 min.", "r²SCAN single point, 52 runs: from 7 s (52 atoms, 2×2×2 k-mesh) to 19 s (65 atoms, 2×2×2 k-mesh) on 16 vCPUs (AMD EPYC), summing to 9.3 min.", "r²SCAN DFPT permittivity and Born charges with their ground state (13 atoms, 60 k-points, further k-points of its own for the field's response): 11 s on 16 vCPUs (AMD EPYC).", "phono3py and FourPhonon, phonon Boltzmann transport with three-phonon scattering and randomly sampled four-phonon processes, after a fit of force constants to given forces (13 atoms, 810 three-phonon q-points): 8.5 min on 16 vCPUs (AMD EPYC).", "Together these used 6.2 vCPU-hours."]}}